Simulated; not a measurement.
{"formula": "CsTiW2O8", "space_group": "C2/m", "property": "relaxed structure and formation energy", "method": {"name": "r²SCAN+U (U = 1.4 eV on Ti and 3 eV on W)", "program": "dft", "known_error": "On oxides and halides with a U in our tests, it missed measured formation enthalpies by 0.03 eV per atom and volumes by 1% on average. Its competing phases and elements may have used any of our builds. Put on one zero, their energies agreed within 0.13 meV per atom in nine of ten, but about one magnetic run in fifty ended in another state."}, "notes": ["The values with spin–orbit coupling rest on a further run, with no atom moved and the spins started along c. All the others leave it out.", "The hull is built from a list of measured and predicted phases of these elements, in the same method. Most of those were relaxed by a learned potential and then loosely by DFT, which in a few left the potential's cell as it was.", "The energies of the metals with a U, and of O₂, F₂ and Cl₂, each have a shift that is fitted to measured formation enthalpies.", "A label such as O1 counts that element's sites, in the structure's order.", "The formation energy is relative to bcc Cs, Ti's fitted energy, W's fitted energy and O₂'s fitted energy.", "Our list of phases has no other structure of this formula, so none was compared.", "Its gap is called direct or indirect in the zone of the magnetic cell, which is twice as large as the crystal's primitive cell and folds its bands.", "The formation energy isn't corrected for spin–orbit coupling.", "In our tests on six oxides and oxyhalides of Ti or V with one d electron, the gap in r²SCAN with a U was 0.1 to 0.7 eV too narrow in three, but about 0.8 too wide in the three whose measured gaps are only 0.1 to 0.2 eV.", "r²SCAN+U can choose the wrong magnetic order, or give one to a crystal that really has none.", "A U can give moments to a compound with one d electron that really has none, as it does the metal SrVO₃, and VO₂, whose ions really pair.", "With a U, an order of the d orbitals can distort a crystal far more than it really does."], "caution": "Some of these results are doubtful; see the notes after them.", "structure": {"cell": {"a": 9.996, "b": 5.802, "c": 8.091, "beta": 90.58}, "sites": [["Cs", "2a", 0, 0, 0], ["Ti", "2c", 0, 0, 0.5], ["W", "4i", 0.3307, 0, 0.7171], ["O", "4i", 0.1573, 0, 0.6532], ["O", "4i", 0.3373, 0, 0.9321], ["O", "8j", 0.0865, 0.2472, 0.3544]], "relaxed_in": "r²SCAN+U (U = 1.4 eV on Ti and 3 eV on W)", "before_relaxation": {"source": "a calculated one from the Open Quantum Materials Database", "space_group": "P-3m1", "cell": {"a": 5.742, "c": 7.647}, "sites": [["Cs", "1a", 0, 0, 0], ["Ti", "1b", 0, 0, 0.5], ["W", "2d", "1/3", "2/3", 0.2699], ["O", "2d", "1/3", "2/3", 0.0393], ["O", "6i", 0.1618, 0.8382, 0.3473]]}}, "values": {"formation_energy_eV_per_atom": -2.467, "energy_above_hull_meV_per_atom": 70, "band_gap_eV": 1.3, "gap_is_direct": false, "least_direct_gap_eV": 1.43, "density_g_per_cm3": 4.79, "volume_Å3_per_atom": 19.55, "magnetic_order": "antiferromagnetic", "kind_of_order_is_decided_in_this_method": true, "net_moment_μB_per_formula_unit": 0.0, "band_gap_with_spin_orbit_eV": 1.29, "dimensions_of_bonding": 3, "is_polar": false, "nearest_neighbours_Å": {"W–O": 1.74, "Ti–O": 1.99, "Cs–O": 3.23}, "neighbours": {"Cs": "12 O at 3.23 to 3.42 Å", "Ti": "6 O (2 at 1.99 and 4 at 2.05 Å) [TiO₆ octahedron]", "W": "4 O (1 at 1.74, 2 at 1.78 and 1 at 1.80 Å) [WO₄ tetrahedron]", "O1": "1 W at 1.80 Å, 1 Ti at 1.99 Å (W–O–Ti 158°) and 1 Cs at 3.23 Å", "O2": "1 W at 1.74 Å and 3 Cs (2 at 3.37 and 1 at 3.42 Å)", "O3": "1 W at 1.78 Å, 1 Ti at 2.05 Å (W–O–Ti 164°) and 1 Cs at 3.31 Å"}, "shortest_distances_of_other_pairs_Å": {"Ti–W": 3.73}, "lowest_mixture_of_other_formulas": [{"formula": "Cs2TiW3O12", "space_group": "R-3m", "share_of_atoms": 0.562, "formation_energy_eV_per_atom": -2.493, "structure_is_from": "the Materials Project"}, {"formula": "CsW3O9", "space_group": "P6/mmm", "share_of_atoms": 0.271, "formation_energy_eV_per_atom": -2.286, "structure_is_from": "the Materials Project"}, {"formula": "TiO2", "space_group": "I4_1/amd", "share_of_atoms": 0.156, "formation_energy_eV_per_atom": -3.301, "structure_is_from": "the Materials Project"}, {"formula": "W", "share_of_atoms": 0.01}], "energy_above_that_mixture_meV_per_atom": 70}, "notes_on_the_results": {"notes": ["DFT reaches this structure both by itself and after a learned potential has taken the relaxation's first steps. No distortion of lower symmetry was looked for, except any that an order of spins or orbitals brings, so the crystal may be unstable against one.", "The crystal's relaxation began in space group P-3m1 with 12 atoms in the primitive cell, and didn't keep that symmetry.", "Through its 6 O, Ti shares corners with 6 W. Through its 4 O, W shares corners with 3 Ti. That count leaves out Cs.", "The TiO₂ in the mixture lies 8 meV per atom below its usual form, which is in space group P4_2/mnm (COD 9001681).", "The lowest calculated mixture of competing phases rests on the fitted energy of W, with which that metal's compounds are usually off by 0.1 eV for each of its atoms, and seldom by over 0.3. Alloys and other metal-rich compounds of W are left out in r²SCAN+U, and one of them might lower the mixture.", "The pattern of the opposed spins is in doubt, since the order that was lowest in rougher runs seems to lack a change of structure by which the ground state gained.", "Occupations of the d shells' natural orbitals, out of 1 for each spin, with U = 1.4 eV on Ti and 3 eV on W: Ti, majority 0.94, 0.22, 0.19, 0.11, 0.10 and minority 0.21, 0.18, 0.09 × 2, 0.07; W, 0.39, 0.38 × 2, 0.36, 0.35 in both spins.", "The electrons with a U may settle in several states, and this is the lowest that a search found in this cell. The orbitals with a U have less symmetry than the starting structure, and the atoms were free to follow."]}, "run_times": {"relaxation_and_ground_state": ["The learned potential PET-MAD, first guess at the structure, which DFT may not use (12 atoms): 10 s on 4 vCPUs (AMD EPYC).", "r²SCAN+U single point (12 atoms, 48 k-points, spin-polarised): 37 s on 4 vCPUs (Intel Xeon).", "r²SCAN+U search for the lowest filling of the orbitals, 6 runs (spin-polarised, light settings): from 2.2 min (12 atoms, 12 k-points) to 5.9 min (12 atoms, 16 k-points) on 4 vCPUs (Intel Xeon), summing to 21 min.", "r²SCAN+U single point, 17 runs: from 14 s (12 atoms, 75 k-points, light settings) to 46 s (12 atoms, 48 k-points, spin-polarised) on 4 vCPUs (Intel Xeon), summing to 7.9 min.", "r²SCAN+U single point, 11 runs (spin-polarised): from 9 s (12 atoms, 108 k-points, light settings) to 64 s (24 atoms, 64 k-points, light settings) on 16 vCPUs, summing to 4.6 min.", "r²SCAN+U relaxation, 12 runs: from 16 s (12 atoms, 75 k-points, spin-polarised, 6 steps) to 3.6 min (24 atoms, 96 k-points, spin-polarised, 6 steps) on 16 vCPUs (Intel Xeon), summing to 11 min.", "r²SCAN+U relaxation (12 atoms, 48 k-points, spin-polarised, 6 steps): 51 s on 4 vCPUs (Intel Xeon).", "r²SCAN+U single point with band energies, 3 runs (24 atoms, spin-polarised): from 20 s (12 k-points, bands at 11 k-points) to 88 s (96 k-points, bands at 81 k-points) on 16 vCPUs (Intel Xeon), summing to 2.8 min.", "r²SCAN+U+SOC single point with band energies (24 atoms, 12 k-points, bands at 11 k-points): 95 s on 16 vCPUs (Intel Xeon).", "Together these used 7.3 vCPU-hours."]}}